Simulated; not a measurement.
{"series": "Li on Ga's site in different crystals, at a charge of −2, as a scatterer of heat", "what_changes": "the host, in order of its own conductivity", "about": "These values are gathered from the members' own records, and the series may have further members that aren't given here. A pair of members is compared in the methods that have both. The methods disagree on it if two put it in opposite orders, each by more than any stated margin, and it's otherwise too close to tell if one is within that margin. Signs are counted likewise. A percentage is null where the mean size is within the margin. Agreement between methods doesn't show that they're right.", "quantities": [{"quantity": "the thermal resistivity that 1e20 defects per cm³ add at 300 K, in m K/kW", "methods_and_checks": ["Each value is from VASP's force constants in that method, our T-matrix for one defect, and phono3py's Boltzmann equation, with our own sum over the three lowest branches. HSE06 and PBEsol take part of their force constants from r²SCAN, so the three aren't independent. Scattering by free carriers is left out, and for dopants that give them the measured added resistivity is typically four times r²SCAN's. For other impurities r²SCAN's is typically off by a factor of 1.6, either way. Both missed our pass mark of 1.5. Defects nearly always lower the conductivity, so the tally of signs says little here."], "members": [{"member": "β-Ga2O3", "note": "It's at 4i (0.0907, 0, 0.295).", "r²SCAN": 6.96, "HSE06": 7.38, "PBEsol": 7.53}, {"member": "ordered InGaZnO4", "r²SCAN": 6.87, "HSE06": 6.69, "PBEsol": 6.73}, {"member": "GaAs", "r²SCAN": 16.9, "HSE06": 16.5, "PBEsol": 21.2}, {"member": "GaN", "r²SCAN": 3.54, "HSE06": 3.33, "PBEsol": 3.67}], "agreement": {"all methods": {"on_each_member's_sign": {"agree": 4, "disagree": 0}, "on_each_pair's_order": {"agree": 6, "disagree": 0}}, "HSE06 against r²SCAN": {"on_each_member's_sign": {"agree": 4, "disagree": 0}, "on_each_pair's_order": {"agree": 6, "disagree": 0}, "mean_difference": -0.0925, "mean_absolute_difference_as_percent_of_the_mean_size": 3.5, "mean_absolute_difference_in_changes_between_members_as_percent_of_their_mean_size": 6.2}, "PBEsol against r²SCAN": {"on_each_member's_sign": {"agree": 4, "disagree": 0}, "on_each_pair's_order": {"agree": 6, "disagree": 0}, "mean_difference": 1.22, "mean_absolute_difference_as_percent_of_the_mean_size": 15.0, "mean_absolute_difference_in_changes_between_members_as_percent_of_their_mean_size": 34.3}}}, {"quantity": "the fall in the conductivity, as a mean over directions, at 300 K with 1e20 defects per cm³, in per cent", "methods_and_checks": ["Each value is from VASP's force constants in that method, our T-matrix for one defect, and phono3py's Boltzmann equation, with our own sum over the three lowest branches. HSE06 and PBEsol take part of their force constants from r²SCAN, so the three aren't independent. Scattering by free carriers is left out, and for dopants that give them the measured added resistivity is typically four times r²SCAN's. For other impurities r²SCAN's is typically off by a factor of 1.6, either way. Both missed our pass mark of 1.5. Defects nearly always lower the conductivity, so the tally of signs says little here."], "members": [{"member": "β-Ga2O3", "note": "It's at 4i (0.0907, 0, 0.295).", "r²SCAN": 11.7, "HSE06": 10.8, "PBEsol": 11.5}, {"member": "ordered InGaZnO4", "r²SCAN": 14.5, "HSE06": 14.6, "PBEsol": 13.6}, {"member": "GaAs", "r²SCAN": 42.2, "HSE06": 43.6, "PBEsol": 43.9}, {"member": "GaN", "r²SCAN": 45.5, "HSE06": 43.8, "PBEsol": 44.7}], "agreement": {"margin": 1.0, "all methods": {"on_each_member's_sign": {"agree": 4, "disagree": 0}, "on_each_pair's_order": {"agree": 5, "disagree": 0, "too_close_to_tell": 1}}, "HSE06 against r²SCAN": {"on_each_member's_sign": {"agree": 4, "disagree": 0}, "on_each_pair's_order": {"agree": 5, "disagree": 0, "too_close_to_tell": 1}, "mean_difference": -0.275, "mean_absolute_difference_as_percent_of_the_mean_size": 3.6, "mean_absolute_difference_in_changes_between_members_as_percent_of_their_mean_size": 8.0}, "PBEsol against r²SCAN": {"on_each_member's_sign": {"agree": 4, "disagree": 0}, "on_each_pair's_order": {"agree": 5, "disagree": 0, "too_close_to_tell": 1}, "mean_difference": -0.05, "mean_absolute_difference_as_percent_of_the_mean_size": 3.2, "mean_absolute_difference_in_changes_between_members_as_percent_of_their_mean_size": 6.5}}}, {"quantity": "the guest's mean stiffness against being moved alone, as a change in per cent from that of the atom that it replaces", "methods_and_checks": ["Each value is from VASP's force constants in that method, our T-matrix for one defect, and phono3py's Boltzmann equation, with our own sum over the three lowest branches. HSE06 and PBEsol take part of their force constants from r²SCAN, so the three aren't independent. Scattering by free carriers is left out, and for dopants that give them the measured added resistivity is typically four times r²SCAN's. For other impurities r²SCAN's is typically off by a factor of 1.6, either way. Both missed our pass mark of 1.5."], "members": [{"member": "β-Ga2O3", "note": "It's at 4i (0.0907, 0, 0.295).", "r²SCAN": -73.0, "HSE06": -74.0, "PBEsol": -72.0}, {"member": "ordered InGaZnO4", "r²SCAN": -79.0, "HSE06": -80.0, "PBEsol": -79.0}, {"member": "GaAs", "r²SCAN": -50.0, "HSE06": -52.0, "PBEsol": -49.0}, {"member": "GaN", "r²SCAN": -69.0, "HSE06": -70.0, "PBEsol": -68.0}], "agreement": {"margin": 2.0, "all methods": {"on_each_member's_sign": {"agree": 4, "disagree": 0}, "on_each_pair's_order": {"agree": 6, "disagree": 0}}, "HSE06 against r²SCAN": {"on_each_member's_sign": {"agree": 4, "disagree": 0}, "on_each_pair's_order": {"agree": 6, "disagree": 0}, "mean_difference": -1.25, "mean_absolute_difference_as_percent_of_the_mean_size": 1.8, "mean_absolute_difference_in_changes_between_members_as_percent_of_their_mean_size": 3.3}, "PBEsol against r²SCAN": {"on_each_member's_sign": {"agree": 4, "disagree": 0}, "on_each_pair's_order": {"agree": 6, "disagree": 0}, "mean_difference": 0.75, "mean_absolute_difference_as_percent_of_the_mean_size": 1.1, "mean_absolute_difference_in_changes_between_members_as_percent_of_their_mean_size": 3.3}}}]}